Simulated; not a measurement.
{"formula": "MnB4", "space_group": "Pnnm", "property": "the elastic constants, and the bulk, shear and Young's moduli", "method": {"name": "small strains, starting from the crystal as relaxed in r²SCAN", "program": "our DFT code", "run_in": "r²SCAN", "as_run": ["Our DFT code strained the relaxed crystal, in r²SCAN."], "in_general": "The cell is strained slightly along each independent direction, its atoms are relaxed, and the elastic constants are read from the stresses, in the ground state's own method and magnetic order. The moduli are Hill's means for a dense polycrystal at 0 K. They say how a perfect crystal gives at first, and nothing of when it yields or breaks. Our DFT code, VASP or ABINIT gives the forces and stresses, and our own scripts fit the constants to them. Outside our DFT code they also relax the atoms, and they correct VASP's stress for its cutoff."}, "notes": ["Our DFT code strained the relaxed crystal, in r²SCAN."], "values": {"bulk_modulus_in_GPa": 280, "shear_modulus_in_GPa": 263, "Young's_modulus_in_GPa": 601}, "structure": {"cell": {"a": 4.594, "b": 5.336, "c": 2.938}, "sites": [["Mn", "2a", 0, 0, 0], ["B", "4g", 0.1666, 0.3691, 0], ["B", "4g", 0.2345, 0.6835, 0]], "relaxed_in": "r²SCAN", "starting_structure": "a calculated one from the Materials Project"}, "notes_on_the_results": {"notes": ["Elastic constants in GPa (atoms relaxed under strains of about 2%, x along a and y in the plane of a and b): C₁₁ = 555, C₁₂ = 82.5, C₁₃ = 107, C₂₂ = 937, C₂₃ = 85.9, C₃₃ = 538, C₄₄ = 256, C₅₅ = 258, C₆₆ = 243.", "A polycrystal, by Hill's mean: bulk modulus 280 GPa, shear modulus 263 GPa, Young's modulus 601 GPa, Poisson's ratio 0.14."]}, "run_times": {"this_calculation": ["Our DFT code, r²SCAN relaxation in a fixed cell for the elastic constants, 7 runs (20 atoms, 13×13×13 k-mesh, spin-polarised): from 3.5 min (3 steps) to 16 min (4 steps) on 16 vCPUs, summing to 56 min."]}}